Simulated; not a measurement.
{"formula": "Ti2CoNi", "space_group": "P4/mmm", "property": "altermagnetism and spin splitting", "method": {"name": "r²SCAN", "program": "dft", "known_error": "Its classing of a given order agreed with a second analysis for all 137 antiferromagnets in our tests, so it is as sure as the calculated order and structure."}, "notes": ["The remaining notes are on the crystal's structure and ground state.", "r²SCAN puts the magnetic metals Cr, Fe and Co too low in energy beside many of their compounds, so one that has been made can seem unstable, most of all where that element is among its competing phases.", "r²SCAN can give a metal moments that are too large, or that the real one lacks, and can choose the wrong order."], "caution": "The crystal's structure or ground state is in some doubt; see the notes after the results.", "structure": {"cell": {"a": 2.985, "c": 5.997}, "sites": [["Ti", "2g", 0, 0, 0.2487], ["Co", "1c", 0.5, 0.5, 0], ["Ni", "1d", 0.5, 0.5, 0.5]], "relaxed_in": "r²SCAN", "starting_structure": "a calculated one from the Materials Project"}, "values": {"is_altermagnet": false, "largest_spin_moment_within_a_sphere_μB": 1.47}, "ground_state": {"method": "r²SCAN", "program": "dft", "energy_above_hull_meV_per_atom": 39, "magnetic_order": "antiferromagnetic"}, "notes_on_the_results": {"notes": ["In the calculated order, spins are parallel out to 5.97 Å, and opposed in all of the Co–Co pairs at 6.00 Å and in none at 6.67 Å. The real crystal's pattern can be another.", "It isn't an altermagnet, since a translation takes one spin's atoms to the other's, which makes the two spins' bands the same at every k-point. None of the orders that were searched is one.", "The remaining notes are on the crystal's structure and ground state.", "Against the structure on which the magnetic orders were first compared, the lowest one's relaxation strains the crystal by up to 1.8%."]}}